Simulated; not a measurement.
{"formula": "Gd(OH)S", "space_group": "P2_1/m", "property": "altermagnetism and spin splitting", "method": {"name": "r²SCAN", "program": "dft", "known_error": "Its classing of a given order agreed with a second analysis for all 137 antiferromagnets in our tests, so it is as sure as the calculated order and structure."}, "notes": ["In the calculated order, spins are opposed in half of the Gd–Gd pairs at 3.92 Å and in all at 3.98 Å. The real crystal's pattern can be another.", "The remaining notes are on the crystal's structure and ground state.", "The gap in r²SCAN is typically 20 to 30% too narrow, by our tests.", "r²SCAN can choose the wrong magnetic order, or give one to a crystal that really has none."], "values": {"is_altermagnet": false, "largest_spin_moment_within_a_sphere_μB": 6.89}, "structure": {"cell": {"a": 5.504, "b": 3.983, "c": 6.416, "beta": 113.61}, "sites": [["Gd", "2e", 0.1498, 0.25, 0.2865], ["O", "2e", 0.8178, 0.25, 0.9101], ["H", "2e", 0.6356, 0.25, 0.8955], ["S", "2e", 0.6939, 0.25, 0.3697]], "relaxed_in": "r²SCAN", "starting_structure": "a calculated one, made by putting other elements into a structure from the Materials Project or the Crystallography Open Database and relaxing it with the learned potential PET-OMat"}, "ground_state": {"method": "r²SCAN", "program": "dft", "energy_above_hull_meV_per_atom": 0, "magnetic_order": "antiferromagnetic"}, "notes_on_the_results": {"notes": ["It isn't an altermagnet, since a translation takes one spin's atoms to the other's, which makes the two spins' bands the same at every k-point. None of the orders that were searched is one."]}}